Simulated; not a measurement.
{"formula": "Hf2Pd5Pt", "space_group": "Pbam", "property": "plasma frequency and Fermi velocity", "method": {"name": "r²SCAN", "program": "The DFT code and BoltzTraP2 26.3.1", "known_error": "In our tests on 28 metals, its plasma frequencies missed the measured ones by 13% in the median and were mostly too high, most of all in the magnets Fe and FeSn, at 1.7 and 2.6 times the measured."}, "notes": ["BoltzTraP2 interpolated the bands from 972 irreducible k-points. The sums over the Fermi surface are at 300 K, without spin–orbit coupling. The plasma frequency is Drude's, unscreened. All electrons are taken to have one mean free path λ, which isn't calculated. Correlations that make electrons heavier are left out."], "structure": {"cell": {"a": 5.64, "b": 11.287, "c": 3.977}, "sites": [["Hf", "4g", 0.2458, 0.3758, 0], ["Pd", "2b", 0, 0, 0.5], ["Pd", "4g", 0.2461, 0.1261, 0], ["Pd", "4h", 0.0041, 0.7499, 0.5], ["Pt", "2d", 0, 0.5, 0.5]], "relaxed_in": "r²SCAN", "starting_structure": "a calculated one from the Alexandria database"}, "values": {"plasma_frequency_eV": 2.51, "rms_fermi_velocity_1e5_m_per_s": 5.94, "resistivity_times_mean_free_path_1e-16_ohm_m2": 55.5, "lowest_plasma_frequency_eV": 2.46, "highest_plasma_frequency_eV": 2.54, "resistivity_times_mean_free_path_along_best_axis_1e-16_ohm_m2": 53.2, "resistivity_times_mean_free_path_along_worst_axis_1e-16_ohm_m2": 58.2}, "ground_state": {"method": "r²SCAN", "program": "dft", "energy_above_hull_meV_per_atom": 6, "magnetic_order": "none"}, "notes_on_the_results": {"notes": ["The plasma frequency is 2.54 eV along a, 2.53 along b and 2.46 along c, with a root mean square of 2.51. On their own k-mesh, these sums have 0.11 states per eV and atom at the Fermi level.", "The resistivity times λ is 53.2 × 10⁻¹⁶ Ω m² along c, 55.3 along a and 58.2 along b, with a harmonic mean of 55.5."]}, "run_times": {"this_property": ["r²SCAN single point with band energies, 8 runs (16 atoms, 180 k-points): from 31 s (bands at 64 k-points) to 1.9 min (bands at 320 k-points) on 16 vCPUs, summing to 8.0 min.", "BoltzTraP2, band interpolation and Boltzmann transport, 4 runs (16 atoms, 9 bands): from 11 s (64 irreducible k-points) to 16 s (972 irreducible k-points) on 4 vCPUs (AMD EPYC), summing to 50 s.", "Together these used 2.2 vCPU-hours."]}}